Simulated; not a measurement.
{"formula": "NiAs2", "space_group": "Pa-3", "property": "electric field gradients and quadrupole couplings", "method": {"name": "r²SCAN", "program": "our DFT code", "known_error": "In our tests on 74 crystals, 83 quadrupole couplings of various elements lay typically 10% from the measured ones, and within 25% four times in five, though small ones can be far off."}, "notes": ["The gradients are for atoms at rest. Vzz is the tensor's principal value of largest size. A coupling is the size of eQVzz/h, for the isotope's tabulated quadrupole moment Q (Stone, IAEA, INDC(NDS)-0833, 2021).", "The gradient at Ni is less sure than the known error says. In our repeats of gradients over 0.3 × 10²¹ V/m² that passed our other checks, our DFT code's and VASP's sizes differed by over a quarter at 17 of 48 sites of Ni and 12 of 44 of Ir, against 4% of all others.", "The remaining notes are on the crystal's structure and ground state.", "The measured crystal that matches it was made under high pressure, and may be only metastable at normal pressure.", "A real form can lie above another if it is made at high pressure or temperature. DFT can also misrank two forms, as r²SCAN puts rutile above anatase, and hcp Co above bcc."], "caution": "Some of these results are doubtful; see the notes after them.", "values": {"sites": {"Ni": {"Vzz_1e21_V_per_m2": -2.67, "asymmetry": 0.0, "isotope": "61Ni", "quadrupole_coupling_size_MHz": 10.4, "highest_NQR_line_MHz": 5.22}, "As": {"Vzz_1e21_V_per_m2": 6.45, "asymmetry": 0.0, "Vzz_axis": "along ⟨111⟩ (towards a neighbouring As)", "isotope": "75As", "quadrupole_coupling_size_MHz": 48.5, "highest_NQR_line_MHz": 24.3}}}, "structure": {"cell": {"a": 5.75}, "sites": [["Ni", "4a", 0, 0, 0], ["As", "8c", 0.3781, 0.3781, 0.3781]], "relaxed_in": "r²SCAN", "starting_structure": "a measured one from the Crystallography Open Database"}, "ground_state": {"method": "r²SCAN", "program": "our DFT code", "energy_above_hull_meV_per_atom": 18, "magnetic_order": "none"}, "notes_on_the_results": {"notes": ["Among the atoms of As, Vzz lies along 4 different directions.", "By Löwdin's projections, As's p orbital along the axis of Vzz holds 1.02 electrons, and the two across it 1.22 each on average. These counts move charge from anions to cations, so they compare only between sites with like neighbours, and to about 0.03 electron. In our tests an imbalance of under 0.2 electron followed the gradient poorly.", "At Ni, a coarser mesh of k-points may change the gradient by up to a quarter, or by 0.04 × 10²¹ V/m² where it is small.", "The remaining notes are on the crystal's structure and ground state.", "The crystal lies 18 meV per atom above another structure of this formula, a measured one (COD 9012572) in space group Pnnm."]}, "run_times": {"this_property": ["Our DFT code, r²SCAN single point with electric field gradients, 2 runs (12 atoms): 15 s (432 k-points) and 26 s (1,024 k-points) on 4 vCPUs (AMD EPYC).", "Our DFT code, r²SCAN single point (12 atoms, 432 k-points): 22 s on 4 vCPUs (AMD EPYC).", "Together these used 4.2 vCPU-minutes."]}}